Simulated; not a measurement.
{"formula": "CaRhF6", "space_group": "P312", "property": "refractive index and optical absorption", "method": {"name": "r²SCAN by independent particles, moved to HSE06's gap, without excitons, local fields, phonons or spin–orbit coupling", "program": "dft", "known_error": "We have no test on magnets, and in our tests on 54 other crystals with direct gaps over 1.2 eV, it missed the refractive index measured below the gap by 3% on average."}, "notes": ["The onsets share the error of HSE06's gap. In our one test on a magnet of a 4d or 5d metal HSE06's gap was about 2 eV wider than the measured one, and in 44 magnetic insulators of 3d metals it missed by 0.7 eV on average.", "The remaining notes are on the crystal's structure and ground state.", "r²SCAN can choose the wrong magnetic order, or give one to a crystal that really has none."], "caution": "Some of these results are doubtful; see the notes after them.", "values": {"refractive_index_at_long_wavelengths": 1.63, "electronic_permittivity": 2.67, "refractive_index_at_589_nm": 1.7, "refractive_index_at_589_nm_by_polarisation": {"across c": 1.7, "along c": 1.69}, "birefringence_at_long_wavelengths": 0.02, "birefringence_at_589_nm": 0.017, "abbe_number": null, "onset_of_direct_absorption_at_1_per_μm_eV": 2.37, "onset_above_band_gap_eV": 0.07, "onset_of_direct_absorption_at_10_per_μm_eV": 3.43, "direct_absorption_at_589_nm_per_μm": 0, "efficiency_of_an_ideal_solar_cell_0.5_μm_thick_by_direct_absorption_percent": 5.6}, "structure": {"cell": {"a": 5.153, "c": 4.983}, "sites": [["Ca", "1a", 0, 0, 0], ["Rh", "1d", "1/3", "2/3", 0.5], ["F", "6l", 0.0335, 0.3677, 0.2725]], "relaxed_in": "r²SCAN", "starting_structure": "a calculated one from the Alexandria database"}, "ground_state": {"method": "r²SCAN", "program": "dft", "energy_above_hull_meV_per_atom": 0, "magnetic_order": "antiferromagnetic"}, "notes_on_the_results": {"notes": ["Every transition is moved up by 1.84 eV, which makes the least direct gap 2.37 eV, as in HSE06. The band gap in HSE06 is 2.31 eV, and without phonons nothing is absorbed between the two.", "The transition across r²SCAN's least direct gap is forbidden or nearly so: its Kane energy 2|p|²/m is under 0.01 eV. No transition at that point up to 3.0 eV higher has a mean Kane energy of 1 eV.", "Some polarisation reaches 1 per μm at 2.37 eV, and each has done so by 2.86 eV. But they don't all reach it at once until 4.70 eV. By axis, it is first reached at 2.37 eV across c and 2.86 eV along c.", "Up to 9 eV, the mean ε₂, smoothed by 0.1 eV, has peaks of 0.48 at 3.5 eV, 2.4 at 5.2 eV, 0.17 at 6.6 eV and 3.6 at 8.1 eV.", "The mean index doesn't rise from 656 nm to 486, where it is 1.68 and 1.48, so it has no Abbe number.", "Sunlight (AM1.5G) offers 8.9 mA/cm² above the band gap of 2.31 eV, of which a film 500 nm thick on a mirror, with no reflection at its front, absorbs 3.1 by direct transitions. With only the radiative loss of a perfect absorber with that gap, a film's efficiency would be 5.6%. That is as uncertain as the absorption near the edge.", "The shift exceeds the gap that it corrects, so the strength of the absorption near the edge is uncertain. Where that absorption is strong, the index is uncertain too, even at long wavelengths. In a magnet one shift for all transitions is crude, and those within an ion's own shell, which colour many such crystals, are missing.", "The remaining notes are on the crystal's structure and ground state.", "Without a U, the gap in r²SCAN of a compound with moments on an open d shell can be several times too narrow.", "The ground state leaves out spin–orbit coupling, which is strong on Rh, and can change or remove the moments, and with them the order and any gap."]}, "run_times": {"this_property": ["HSE06 single point with band energies (16 atoms, 48 k-points, bands at 3 k-points, spin-polarised): 77 s on 16 vCPUs (AMD EPYC).", "r²SCAN single point with independent-particle optics (16 atoms, 196 k-points, 139 bands, k·p interpolation between the k-points, spin-polarised): 28 s on 16 vCPUs (AMD EPYC).", "r²SCAN single point with independent-particle optics (16 atoms, 196 k-points, 1 k-point for the optics, 42 empty bands, spin-polarised): 42 s on 16 vCPUs (AMD EPYC).", "Together these used 39 vCPU-minutes."]}}